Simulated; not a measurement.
{"formula": "ZrTa3C4", "space_group": "I4/mmm", "property": "Bader charges", "method": {"name": "r²SCAN, with Bader's analysis of the density", "program": "our DFT code", "known_error": "In our tests on over 100 crystals, our DFT code's and VASP's mean charges of an element differed by 0.01 e in the median, and by about 0.3 e at most, in perchlorates, where our DFT code's match a calculation with all the electrons."}, "notes": ["A Bader charge is not an oxidation state: in a salt it's usually smaller, and in an alloy it also counts how the atoms share the space.", "Our own script averages the atoms' charges, and gives any maximum of the density on a bond between two like atoms of a non-metal or metalloid to those atoms.", "Electrons between the atoms, as in an electride, count as an atom's unless the density has a maximum there.", "The values leave out spin–orbit coupling."], "structure": {"cell": {"a": 4.518, "c": 9.025}, "sites": [["Zr", "2a", 0, 0, 0], ["Ta", "2b", 0, 0, 0.5], ["Ta", "4d", 0, 0.5, 0.25], ["C", "4c", 0, 0.5, 0], ["C", "4e", 0, 0, 0.2532]], "relaxed_in": "r²SCAN", "starting_structure": "a calculated one, made by putting other elements into a structure from the Materials Project or the Crystallography Open Database and relaxing it with the learned potential PET-OMat"}, "values": {"mean_charges_e": {"Zr": 1.98, "Ta": 2.0, "C": -2.0}, "mean_basin_volumes_Å3": {"Zr": 10.4, "Ta": 11.1, "C": 12.1}}, "ground_state": {"method": "r²SCAN", "program": "our DFT code", "energy_above_hull_meV_per_atom": 17, "magnetic_order": "none"}, "run_times": {"this_property": ["Our DFT code, r²SCAN single point with Bader charges (8 atoms, 972 k-points): 16 s on 4 vCPUs (AMD EPYC)."]}}